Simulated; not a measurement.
{"formula": "SrMnOSe", "space_group": "P2_1/m", "property": "magnetic ground state among collinear orders", "method": {"name": "r²SCAN", "program": "dft", "known_error": "On insulators without a U in our tests, it told rightly whether a magnet has a net moment or is an antiferromagnet in 124 of 135, missed measured ordered moments by 0.4 μB on average, and gave an order to 9 of 22 that really have none. Its competing phases and elements may have used one too. Put on one zero, their energies agreed within 0.13 meV per atom in nine of ten, but about one magnetic run in fifty ended in another state."}, "notes": ["The moments are spins alone, and a site's is that within a sphere whose radius is about 0.4 of its atom's shortest bond."], "caution": "Some of these results are doubtful; see the notes after them.", "values": {"magnetic_order": "antiferromagnetic", "kind_of_order_is_decided_in_this_method": true, "net_moment_μB_per_formula_unit": 0.0, "site_moments_μB": {"Mn": [3.58, -3.58], "O": [0.12, -0.12]}, "list_of_orders": [{"order": "the ground state's order (spins opposed in all of the Mn–Mn pairs at 2.97 Å, all at 5.51 Å and all at 6.00 Å)", "energy_meV_per_magnetic_atom": -228}, {"order": "spins opposed in all of the Mn–Mn pairs at 2.97 Å, all at 5.51 Å and none at 6.00 Å", "energy_meV_per_magnetic_atom": -228}, {"order": "spins opposed in all of the Mn–Mn pairs at 2.97 Å, none at 5.51 Å and none at 6.00 Å", "energy_meV_per_magnetic_atom": -227}, {"order": "spins opposed in all of the Mn–Mn pairs at 2.97 Å, none at 5.51 Å and all at 6.00 Å", "energy_meV_per_magnetic_atom": -227}, {"order": "parallel spins", "energy_meV_per_magnetic_atom": 0}]}, "structure": {"cell": {"a": 6.951, "b": 4.144, "c": 7.058, "beta": 118.63}, "sites": [["Sr", "2e", 0.1257, 0.25, 0.3666], ["Mn", "2e", 0.5602, 0.25, 0.1704], ["O", "2e", 0.8167, 0.25, 0.4401], ["Se", "2e", 0.6797, 0.25, 0.8797]], "relaxed_in": "r²SCAN", "starting_structure": "a calculated one from the Open Quantum Materials Database"}, "ground_state": {"method": "r²SCAN", "program": "dft", "energy_above_hull_meV_per_atom": 70}, "notes_on_the_results": {"notes": ["By their coarse meshes of k-points, the list's energies can be several meV off.", "The crystal's relaxation began in space group P4/nmm with 8 atoms in the primitive cell, and didn't keep that symmetry.", "Spins are opposed in all of the Mn–Mn pairs at 2.97 Å and in none at 4.14 Å. The spins form alternating (001) layers, 2.1 to 4.1 Å apart.", "This is the lowest state found from 26 collinear starts. The list's distances and energies, per Mn, are from rougher runs with fewer k-points, on one structure close to the final one. With the two compared states relaxed and with the full k-points, this state lies 183 meV per Mn below parallel spins. The list leaves out further states, from −158 up.", "Parallel spins gain 505 meV per Mn by a distortion that changes the crystal's symmetry, to which an opposed order led, and the comparison allows for that.", "Without a U, the gap in r²SCAN of a compound with moments on an open d shell can be several times too narrow."]}}